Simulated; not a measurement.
{"formula": "KAgCO3", "space_group": "Ibca", "property": "elastic stiffness", "method": {"name": "r²SCAN, from the stresses under strains of about 1% with the atoms relaxed, at 0 K", "program": "dft", "known_error": "In our tests of r²SCAN on semiconductors and insulators without moments, the bulk modulus was typically 6% from the measured one (167 crystals), and the shear modulus 4%, mostly too high (57)."}, "notes": ["The constants are the independent ones, in Voigt's notation, with x along a and y in the plane of a and b.", "The first three moduli are a polycrystal's, as Hill's means of Reuss's and Voigt's bounds, and they give the sound speeds and the Debye temperature. The hydrostatic bulk modulus is a single crystal's, in the limit of zero pressure. The minimum conductivity is Cahill's estimate of what vibrations alone would carry in the same solid fully disordered, at high temperature, and isn't the crystal's.", "An elastically stable crystal can still have unstable vibrations.", "The remaining notes are on the crystal's structure and ground state.", "r²SCAN puts Cu's and Ag's filled d levels too high, so such a compound's gap is typically 0.8 to 1.5 eV too narrow, and can close."], "values": {"bulk_modulus_GPa": 39.5, "shear_modulus_GPa": 17.3, "young_modulus_GPa": 45.3, "poisson_ratio": 0.31, "elastically_stable": true, "elastic_constants_GPa": {"C11": 61.5, "C12": 14.1, "C13": 33.1, "C22": 60.0, "C23": 20.5, "C33": 126, "C44": 7.4, "C55": 16.1, "C66": 15.3}, "density_g_per_cm3": 4.0, "hydrostatic_bulk_modulus_GPa": 36.4, "bulk_modulus_bounds_GPa": [36.4, 42.6], "shear_modulus_bounds_GPa": [14.8, 19.8], "universal_anisotropy_index": 1.8, "bulk_over_shear_modulus": 2.28, "young_moduli_along_x_y_z_GPa": [51.5, 55.2, 105], "linear_compressibilities_along_x_y_z_per_TPa": [11.8, 13.0, 2.72], "longitudinal_sound_speed_km_per_s": 3.96, "transverse_sound_speed_km_per_s": 2.08, "mean_sound_speed_km_per_s": 2.33, "debye_temperature_K": 285, "minimum_lattice_thermal_conductivity_W_per_m_K": 0.77}, "measured": ["Measured on KAgCO3 (phase not stated): density 3.769 g/cm³."], "structure": {"cell": {"a": 5.686, "b": 5.882, "c": 20.579}, "sites": [["K", "8e", 0, 0.25, 0.1807], ["Ag", "8d", 0.25, 0.1351, 0], ["C", "8e", 0, 0.25, 0.3727], ["O", "8e", 0, 0.25, 0.3108], ["O", "16f", 0.1431, 0.115, 0.9028]], "relaxed_in": "r²SCAN", "starting_structure": "a measured one from the Crystallography Open Database"}, "ground_state": {"method": "r²SCAN", "program": "dft", "energy_above_hull_meV_per_atom": 0, "magnetic_order": "none"}, "run_times": {"this_property": ["r²SCAN relaxation in a fixed cell for the elastic constants, 7 runs (24 atoms, 64 k-points): from 38 s (2 steps) to 92 s (5 steps) on 4 vCPUs, summing to 6.6 min."]}}